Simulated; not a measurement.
{"formula": "TaNbSi", "space_group": "Fmmm", "property": "relaxed structure and formation energy", "method": {"name": "r²SCAN", "program": "dft", "known_error": "On alloys and other crystals with few anions or none in our tests, it missed measured formation enthalpies by 0.05 eV per atom and volumes by 1.5% on average. Its competing phases and elements may have used any of our builds. Put on one zero, their energies agreed within 0.13 meV per atom in nine of ten, but about one magnetic run in fifty ended in another state."}, "notes": ["A learned potential took the relaxation's first steps, and DFT finished it. No distortion of lower symmetry was looked for, except any that an order of spins or orbitals brings, so the crystal may be unstable against one.", "The values with spin–orbit coupling rest on a further run, with no atom moved. All the others leave it out.", "The hull is built from a list of measured and predicted phases of these elements, in the same method. Most of those were relaxed by a learned potential and then loosely by DFT, which in a few left the potential's cell as it was.", "In our tests the cohesive energies of 22 transition metals missed by 0.4 eV per atom on average, and a compound carries its elements' errors in proportion.", "The states at the Fermi level are averaged over about 0.1 eV.", "The formation energy is relative to bcc Ta, bcc Nb and diamond Si.", "Our list of phases has no other structure of this formula, so none was compared."], "values": {"formation_energy_eV_per_atom": -0.622, "energy_above_hull_meV_per_atom": 30, "cohesive_energy_eV_per_atom": 6.97, "band_gap_eV": 0.0, "states_at_fermi_level_per_eV_per_atom": 0.52, "unenhanced_sommerfeld_coefficient_mJ_per_K2_per_mol_of_atoms": 1.22, "density_g_per_cm3": 10.35, "volume_Å3_per_atom": 16.15, "magnetic_order": "none", "formation_energy_with_spin_orbit_eV_per_atom": -0.628, "band_gap_with_spin_orbit_eV": 0.0, "states_at_fermi_level_with_spin_orbit_per_eV_per_atom": 0.45, "dimensions_of_bonding": 3, "is_polar": false, "nearest_neighbours_Å": {"Si–Si": 2.54, "Nb–Si": 2.64, "Ta–Si": 2.64}, "neighbours": {"Ta": "4 Si at 2.64 Å, 3 Ta (1 at 2.86 and 2 at 2.95 Å) and 8 Nb (4 at 3.24 and 4 at 3.27 Å)", "Nb": "4 Si at 2.64 Å, 3 Nb (1 at 2.86 and 2 at 2.95 Å) and 8 Ta (4 at 3.24 and 4 at 3.27 Å)", "Si": "2 Si at 2.54 Å, 4 Ta at 2.64 Å and 4 Nb at 2.64 Å"}, "lowest_mixture_of_other_formulas": [{"formula": "TaNb4Si3", "space_group": "I4/mcm", "share_of_atoms": 0.667, "formation_energy_eV_per_atom": -0.736, "structure_is_from": "our own calculations"}, {"formula": "Ta3Si", "space_group": "P4_2/n", "share_of_atoms": 0.333, "formation_energy_eV_per_atom": -0.482, "structure_is_from": "the Materials Project"}], "energy_above_that_mixture_meV_per_atom": 30}, "structure": {"cell": {"a": 5.073, "b": 8.746, "c": 8.736}, "sites": [["Ta", "8h", 0, 0.1637, 0], ["Nb", "8i", 0, 0, 0.3363], ["Si", "8f", 0.25, 0.25, 0.25]], "relaxed_in": "r²SCAN", "before_relaxation": {"source": "a calculated one from the Alexandria database", "space_group": "Fmmm", "cell": {"a": 5.119, "b": 8.759, "c": 8.759}, "sites": [["Ta", "8h", 0, 0.1633, 0], ["Nb", "8i", 0, 0, 0.3368], ["Si", "8f", 0.25, 0.25, 0.25]]}}, "notes_on_the_results": {"notes": ["The relaxed crystal is itself among the listed phases, one from Alexandria.", "No lower state came from starting with parallel or opposed spins."]}, "run_times": {"relaxation_and_ground_state": ["The learned potential PET-MAD, first guess at the structure, which DFT may not use (6 atoms): 12 s on 4 vCPUs (AMD EPYC).", "r²SCAN single point, 12 runs: from 7 s (6 atoms, 7×7×7 k-mesh, light settings) to 21 s (12 atoms, 180 k-points, spin-polarised, light settings) on 4 vCPUs (AMD EPYC), summing to 2.7 min.", "r²SCAN relaxation (6 atoms, 360 k-points, 6 steps): 16 s on 4 vCPUs (AMD EPYC).", "r²SCAN single point with band energies (6 atoms, 8×8×8 k-mesh, bands at 367 k-points): 7 s on 16 vCPUs (AMD EPYC).", "r²SCAN single point with density of states (6 atoms, 6×6×6 k-mesh, 12×12×12 k-mesh for the density of states): 10 s on 4 vCPUs (AMD EPYC).", "r²SCAN+SOC single point with density of states (6 atoms, 6×6×6 k-mesh, 12×12×12 k-mesh for the density of states): 16 s on 16 vCPUs (AMD EPYC).", "Together these used 19 vCPU-minutes."]}}